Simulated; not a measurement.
{"film": "Ir", "face": "Ir(111)", "precursor": "Ir(acac)(CO)2", "co_reactants": ["SiH(CH3)3"], "abbreviations": {"Hacac": "acetylacetone (enol), C5H8O2", "acac": "acetylacetonate, C5H7O2"}, "about": "A calculated cycle of thermal atomic layer deposition (ALD), in growth on one face of the film itself, so it says nothing of nucleation on another material. Its values are calculated, and use a measurement only where they say so. The precursor and the process may never have been tried, and volatility wasn't calculated. * marks an adsorbed species, (g) a gas and (s) a solid. Formulas show which atoms are joined, and no multiple bonds.", "caveat": "In rev-vdW-DF2's tests of this slab with Cl, CO and an adatom, a finer k-mesh than the energies' moved an energy of adsorption by up to 0.02 eV (1.0%), a wider cell (where the site was the same) by 0.05 eV (2.3%), and more held layers by 0.06 eV (2.9%), where the percentages are of those energies' mean size.", "series": ["Thermal ALD on Ir(111) with SiH(CH3)3, in which the metal's precursor changes", "Thermal ALD on Ir(111) from Ir(acac)(CO)2, in which the co-reactant changes", "Thermal ALD from Ir(acac)(CO)2 and SiH(CH3)3, in which the film or its face changes"], "conditions": "Ir(acac)(CO)2 at 10 Pa for 2 s, then SiH(CH3)3 at 100 Pa for 10 s, each followed by 5 s in vacuum.", "method": {"slab": "The slab was cut from the crystal at rev-vdW-DF2's lattice (a = 3.859 Å), and is 11.1 Å thick, with its lowest 67% of atoms held.", "dft": "Plane-wave PAW DFT in our DFT code. Each adsorbed fragment and each step was calculated alone on a slab about 11 to 14 Å wide. Learned potentials proposed poses and paths, and rev-vdW-DF2 gave the structures and the adsorbates' harmonic vibrations. r²SCAN+rVV10, optB88-vdW and RPBE are single points on those. optB88-vdW is close kin to rev-vdW-DF2, so their agreement shows little. RPBE has no dispersion, and can leave a molecule unbound on those structures, which acts as a false barrier to its landing, so its kinetics means little for bulky precursors.", "network": "The steps were listed by rule: the loss of each ligand, the scissions of small fragments, chosen transfers of H and of ligands, and the ways to volatile products. A step outside that list may be faster. A metal complex or silane that any of our cycles doses is taken only in the pose in which it lands, even where a step makes it on the face. Some have a form that is lower by 0.2 to about 2 eV, so such a step can be far too slow. A larger ligand breaks down only by the one or two routes that a rough search with the learned potential PET-MAD found easiest, and takes H in one order. That choice matters: for one Ru precursor, adding other cycles' carbon fragments cut the growth 7 to 600 times, and the precursor's own deposition thousands of times.", "rates": "Harmonic transition-state theory, on the adsorbates' own modes less a saddle's lowest, with those under 50 cm⁻¹ raised to that, and ideal gases with their full entropy. There's no tunnelling, and equivalent paths count once. Diffusion and a molecule's landing in its adsorbed state are assumed to have no barrier. An atom joins or leaves a solid, with no barrier, as a bare adatom. On a flat face a lone one usually lies well above the solid, so the last ligand may leave more easily at a real step or island. A metal atom can also do so with one of the face's O, as at a kink, and in a further run with one halogen. Either can give etching, which may or may not be real. Where DFT's layers of a compound film's own elements, or of Al or Zn, gather into islands, atoms also pass straight between those and the solids, which can speed etching as well as growth, though a step's values are a lone adatom's. Other atoms first have to leave theirs.", "simulation": "Our own mean-field rate equations, with 15 sites a nm² and nothing fitted to measurements, ran from the clean face for up to 100 cycles. Residues can go on building up for thousands, so even a growth that isn't marked as still changing may later fall, or stop. By-products never return, one with a metal, Si or B but no C or H leaves no faster than its vapour pressure in that functional allows (where it isn't also a reactant, and the calculated solids and 100 Pa of O2 can make it up; RPBE's is often many powers of ten above the others', and can give false etching), and the face keeps its structure. In a cycle, residues stay on top and block the face, and a solid that their chemical potentials favour is only noted. The precursor was also run by itself, on the steps that all its cycles on this face share, and once more with its metal's carbides, nitrides, oxides and phosphides free to grow and one atomic layer of the film within reach. Any carbon of its own can also become graphite, with no barrier, in a third such run, and in no other. In those three its own O, and its N except on a nitride, are crowded as its other fragments are. No other solid has a surface of its own, so the model can miss the growth of an oxide that ends a real window. The cycles ended sooner only where they repeated exactly, or were very slow to integrate. Any others are marked as still changing if their deposit varied by over 5% plus 0.005 atoms a nm² in the last 30, unless they swing. A swing's mean can depend on the time steps. Si or B that nothing takes up stays adsorbed, so its dose limits itself by assumption. Bare foreign adatoms that are under 1e-20 a site name no solid, unless the face also holds islands of them, or bare carbon chains.", "crowding": "A fragment's binding weakens as in DFT's layers of it, or of one with the same two or more atoms other than H, and steeply beyond the densest, which a small cell can make too sharp for a large ligand. Any other, and NH3, is raised by the layer's spreading pressure times its van der Waals footprint, and if it's volatile by at most its binding. Any attraction in DFT's layers is left out, unless single atoms gather into islands. A gas with a calculated vapour pressure counts as volatile above 1e-4 Pa, a sharp switch that can itself start or stop the growth. Only this cycle's own layers lend their curves, so another cycle on this face may crowd the same fragment differently. A molecule that may lie on top of the layer takes almost no room, so one that evaporates slowly can pile up past a layer. A metal complex's saddle is raised as its reactants are, and any other by the mean of its two sides. There are no hydrogen bonds between unlike species, so NH3 and H2O are hindered too much. In 5678 of our rev-vdW-DF2 calculations of a fragment or a saddle in a layer of another, made after this rule was chosen, the mean rise was 0.52 eV, and 0.80 eV by this rule, whose mean error was 0.50 eV (77% of the rises' mean size). 40% of those layers were of O, CO, Cl or F, and 75% on pure metals. A full layer can jam, since a step's products need their whole size in it, which can give a false lack of growth. Growth can be very sensitive to those sizes: making one residue 7% smaller cut one cycle's a hundredfold, and giving fragments that differ only in H their own sizes, in place of one, moved some onsets by over 200 K, in several functionals alike. The model also assumes that H crowds only H, that bare metal atoms crowd only each other, that a co-reactant's own O, N, halogen, Si, B, Al or Zn species crowd only each other (but for O beside a halide or oxide precursor), and that all the rest crowd each other. In DFT's layers those groups do crowd each other. The assumption stands in for a real layer's defects and for reactions on top of it, so the groups' amounts can add up to more than a real face holds. One further run has a single group. Where a layer was calculated in two cells, and its lone fragment binds more strongly in the wider one than in the narrower, that gain is left out, as is any smaller repulsion."}, "checks_against_measurements": ["This model missed our pass mark against published processes (70% of each outcome right, and temperatures within 50 K, better than guessing their median and 75% in order). So did an earlier version, whose cases guided its changes. It ran at its own doses, on flat faces, and is fitted to no case, but wasn't built blind to any. Growth counted, self-limited or not, at any temperature that the paper tried, unless one foreign solid stayed favoured. The figures are rev-vdW-DF2's. Its new cases are too few for a pass. Of 6 processes that grew the metal, it grew it in 3, but all of those are just old cases with one more dose. In 6 that grew an oxide or a nitride, it grew no metal, but nothing else either. For 7 precursors, its temperatures of decomposition were a mean 219 K from the published ones (42% of the absolute temperature; +162 K with its sign), or 120 K (23%; +40 K) if their carbon can become graphite, against 85 K for guessing their median. Many of the published ones are only upper bounds, and one is disputed. On the old cases, which are no test of the changes, it grew the metal in 19 of the 24 that did (RPBE in 4, and rev-vdW-DF2 in 2 if every adsorbate crowds every other), and wrongly in 3 of the 11 that didn't. It was off by 78 K (16%; +58 K) in 18 lowest reported temperatures of growth, against 47 K for guessing, and by 267 K (50%; +255 K) in 8 of decomposition, or 126 K (24%; +37 K) with graphite, against 86 K. Temperatures outside 50 to 650 °C count as those ends, and without graphite 9 of the 15 precursors didn't decompose below 650 °C. Most of the processes that grew the metal burn the ligands of Ru, Rh or Ir, and none confirms the model's growth from a chloride, or of a silicide or an aluminide.", "Against the tabulated enthalpies of 26 whole reactions of 12 precursors (halides, carbonyls and RuO₄), for each molecule of precursor, the mean absolute error was 1.57 eV (47% of the mean size) in rev-vdW-DF2, 1.59 (47%) in r²SCAN+rVV10, 1.94 (57%) in optB88-vdW and 1.76 (52%) in RPBE. Every one was too far uphill in every method, so the methods' spread doesn't show this error. VASP repeated three of them in all but RPBE, and was a further 0.05 to 0.36 eV uphill (2% to 13% of the error). In rev-vdW-DF2, 93 differences between them of over 0.3 eV (5.1 on average) were 15% off, and 95% had the right sign. So rev-vdW-DF2 missed our pass mark (0.5 eV and 15%). For 3 that burn two precursors' ligands, the mean absolute error was 5.53 eV (8.9% of the mean size) in rev-vdW-DF2, 4.46 (7.1%) in r²SCAN+rVV10, 5.67 (9.1%) in optB88-vdW and 4.88 (7.8%) in RPBE. So rev-vdW-DF2 missed our pass mark (the same).", "Against 15 barriers of small molecules on Ru, Rh, Ir and NiAl, derived from measurements (three are those of functionals that match molecular beams, one of them RPBE), the mean absolute error was 0.41 eV (46% of the mean size) in rev-vdW-DF2, 0.50 (55%) in r²SCAN+rVV10, 0.35 (39%) in optB88-vdW and 0.16 (18%) in RPBE. On average rev-vdW-DF2 put the 7 from the gas 0.56 eV (77%) too low, the 5 splittings on the surface 0.29 eV (31%) too low and the 3 recombinations 0.28 eV (22%) too high. In rev-vdW-DF2, 29 differences between them of over 0.2 eV (0.87 on average) were 58% off, and 86% had the right sign. So rev-vdW-DF2 missed our pass mark (0.2 eV and 25%, with differences under 50% off and 85% right in sign). RPBE met it. Trends between faces are barely tested. No measured case had a halogen, a precursor or a large ligand, or was on Mo or a silicide.", "Against 9 binding energies of H, O and small molecules on Ru, Rh and Ir, derived from measurements, the mean absolute error was 0.33 eV (29% of the mean size) in rev-vdW-DF2, 0.49 (43%) in r²SCAN+rVV10, 0.33 (29%) in optB88-vdW and 0.29 (25%) in RPBE. In rev-vdW-DF2, all of them were too strong. RPBE's error is mostly that of NH₃ and two alkanes, which it binds too weakly or not at all. In rev-vdW-DF2, 7 differences between them of over 0.2 eV (0.61 on average) were 25% off, and 100% had the right sign. So rev-vdW-DF2 missed our pass mark (0.2 eV and 25%, with differences under 50% off and 85% right in sign). Trends between faces are barely tested. No measured case had a halogen, a precursor or a large ligand, or was on Mo or a compound."], "this_network": {"fragments": 72, "steps": {"with a saddle": 92, "with no saddle on their lowest proposed path": 6, "with an estimated top": 7, "dropped, since a fragment of theirs falls apart by itself": 7}, "layers": 13}, "how_steps_are_given": "Each functional's list is the reaction energy and the barrier (electronic, in eV), and log10 of the rate constant per second at 200, 300 and 400 °C. All are for the bare face, and count from reactants that lie apart, so crowding changes them. A rate is the constant times each reactant's coverage, and a landing's is for one site at its dose's pressure. The bonds and the prefactor are rev-vdW-DF2's, and the prefactor goes with the electronic barrier at 300 °C. The lists of fastest steps rank only scissions, chosen transfers and desorption, and not additions or most other reverse steps, which may be faster.", "cycle": {"simulation": "rev-vdW-DF2's at 275 °C", "outcome": "unlimited growth, with solid C favoured", "its last cycle's balance for each Ir atom, to two figures, without traces but with side reactions, which an endless supply of gas can make huge": "Ir(acac)(CO)2(g) + 0.065 SiH(CH3)3(g) → Ir(s) + 1.6 C2H2(g) + 4 CO(g) + 2.3 H2(g)", "doubt": "For its gases to leave at 275 °C, the model's crowding has to weaken their binding: C2H2's by at least 1.0 eV. On a real face they may stay, or react in another way.", "route": "One closed route along that cycle's net flows, for one unit of Ir. Others run beside it, so its net reaction needn't be the balance. On balance this route takes up no SiH(CH3)3.", "net": {"reaction": "Ir(acac)(CO)2(g) → Ir(s) + 3/2 C2H2(g) + 4 CO(g) + 2 H2(g)", "electronic energy, and free energy at 200, 300 and 400 °C with each gas at 1 bar, in eV": {"rev-vdW-DF2": [8.03, 2.69, 1.74, 0.8], "r²SCAN+rVV10": [8.64, 3.3, 2.36, 1.42], "optB88-vdW": [7.86, 2.52, 1.58, 0.63], "RPBE": [7.3, 1.96, 1.02, 0.08]}, "agreement": "The functionals agree on the sign at 300 °C, where they differ by up to 1.34 eV, or 80% of its mean size.", "by_other_methods": {"about": "Enthalpy at 298 K, partly from measurement. The gases and the solid's free atoms are in each method, in Gaussians, with rev-vdW-DF2's vibrations. The atoms condense by their elements' measured enthalpies of sublimation (CRC Handbook, 2000), and a compound forms from its elements in rev-vdW-DF2. It has no spin–orbit coupling, whose lowering of a heavy atom would put deposition further downhill. No rate or simulation uses it. Against the tabulated enthalpies of 12 reductions of gaseous halides and oxides by H₂, the mean absolute error was 0.46 eV (20% of the mean size) in ωB97M-V, 0.55 (23%) in ωB97M(2) and 0.35 (15%) in CCSD(T). So ωB97M-V missed our pass mark (0.5 eV and 15%). On the 26 reactions by which the slabs' methods were checked, the mean absolute error was 0.72 eV (21% of the mean size) in ωB97M-V, 0.85 (25%) in ωB97M(2) and 0.32 (9.4%) in CCSD(T). On the 3 that burn ligands, the mean absolute error was 1.68 eV (2.7% of the mean size) in ωB97M-V, 1.68 (2.7%) in ωB97M(2) and 0.32 (2.1%) in CCSD(T) (on the 1 that gave a value). No scored case had Rh or Ir.", "enthalpy_at_25_°C_eV": {"CCSD(T)": 5.97, "ωB97M-V": 5.99, "ωB97M(2)": 6.64}}}, "doses": [{"dose": "Ir(acac)(CO)2", "sum": "Ir(acac)(CO)2(g) → Ir(s) + CH3C(C)O* + 1/2 C2H2(g) + 3 CO(g) + 3/2 H2(g)", "steps": [{"step": "Ir(acac)(CO)2(g) → Ir(acac)(CO)2*", "rev-vdW-DF2": [-2.99, 0.0, 3.6, 3.6, 3.6], "r²SCAN+rVV10": [-3.57, 0.0, 3.6, 3.6, 3.6], "optB88-vdW": [-3.0, 0.0, 3.6, 3.6, 3.6], "RPBE": [-0.96, 0.0, 3.6, 3.6, 3.6]}, {"step": "Ir(acac)(CO)2* → Ir(acac)(CO)* + CO*", "rev-vdW-DF2": [-0.07, 0.42, 7.6, 8.3, 8.8], "r²SCAN+rVV10": [-0.07, 0.35, 8.3, 8.9, 9.4], "optB88-vdW": [-0.08, 0.45, 7.3, 8.1, 8.6], "RPBE": [-0.33, 0.79, 3.7, 5.1, 6.1], "bonds_at_the_saddle": "Ir–C 2.91 Å", "log10_prefactor": 12.0}, {"step": "Ir(acac)(CO)* → Ir(acac)* + CO*", "rev-vdW-DF2": [-0.04, 0.33, 8.7, 9.2, 9.6], "r²SCAN+rVV10": [-0.18, 0.22, 9.8, 10.1, 10.4], "optB88-vdW": [0.06, 0.34, 8.5, 9.1, 9.5], "RPBE": [0.39, 0.83, 3.3, 4.8, 5.9], "bonds_at_the_saddle": "Ir–C 2.63 Å", "log10_prefactor": 12.1}, {"step": "Ir(acac)* → Ir(CH3C(O)CC(CH3)O)* + H*", "rev-vdW-DF2": [-0.18, 0.9, 5.1, 6.5, 7.6], "r²SCAN+rVV10": [-0.25, 0.91, 4.9, 6.4, 7.5], "optB88-vdW": [-0.1, 0.95, 4.4, 6.0, 7.2], "RPBE": [0.08, 1.09, 3.0, 4.9, 6.1], "bonds_at_the_saddle": "C–H 1.50 Å", "log10_prefactor": 14.4}, {"step": "Ir(CH3C(O)CC(CH3)O)* → Ir* + CH3C(O)CC(CH3)O*", "rev-vdW-DF2": [0.32, 0.93, 3.7, 5.5, 6.7], "r²SCAN+rVV10": [0.33, 0.97, 3.3, 5.1, 6.4], "optB88-vdW": [0.27, 0.83, 4.8, 6.3, 7.4], "RPBE": [0.18, 0.78, 5.3, 6.7, 7.8], "bonds_at_the_saddle": "Ir–O 2.68 Å", "log10_prefactor": 13.6}, {"step": "CH3C(O)CC(CH3)O* → CH3C(C)O* + CH3CO*", "rev-vdW-DF2": [-0.19, 0.73, 5.0, 6.3, 7.1], "r²SCAN+rVV10": [-0.17, 0.74, 4.9, 6.2, 7.1], "optB88-vdW": [-0.17, 0.83, 4.0, 5.4, 6.4], "RPBE": [-0.48, 0.88, 3.5, 5.0, 6.0], "bonds_at_the_saddle": "C–C 1.90 Å", "log10_prefactor": 12.7}, {"step": "CH3CO* → CH2CO* + H*", "rev-vdW-DF2": [0.23, 0.95, 3.2, 4.7, 5.8], "r²SCAN+rVV10": [0.11, 0.88, 3.9, 5.4, 6.4], "optB88-vdW": [0.33, 1.08, 1.8, 3.5, 4.8], "RPBE": [0.49, 1.19, 0.6, 2.6, 4.0], "bonds_at_the_saddle": "C–H 1.48 Å", "log10_prefactor": 13.1}, {"step": "CH2CO* → CHCO* + H*", "rev-vdW-DF2": [-0.23, 0.38, 10.8, 11.3, 11.7], "r²SCAN+rVV10": [-0.17, 0.45, 10.1, 10.7, 11.2], "optB88-vdW": [-0.22, 0.42, 10.3, 10.9, 11.4], "RPBE": [-0.35, 0.26, 12.1, 12.4, 12.6], "bonds_at_the_saddle": "C–H 1.43 Å", "log10_prefactor": 14.7}, {"step": "CHCO* → CO* + CH*", "rev-vdW-DF2": [-1.31, 0.41, 9.4, 10.1, 10.6], "r²SCAN+rVV10": [-1.49, 0.37, 9.9, 10.5, 10.9], "optB88-vdW": [-1.3, 0.44, 9.2, 9.9, 10.4], "RPBE": [-1.37, 0.39, 9.6, 10.3, 10.8], "bonds_at_the_saddle": "C–C 1.66 Å", "log10_prefactor": 13.7}, {"step": "CO* → CO(g)", "times": "3", "rev-vdW-DF2": [2.18, 2.18, -6.5, -2.7, 0.0], "r²SCAN+rVV10": [2.43, 2.43, -9.2, -4.8, -1.8], "optB88-vdW": [2.13, 2.13, -6.0, -2.3, 0.4], "RPBE": [1.8, 1.8, -2.5, 0.7, 2.9], "log10_prefactor": 16.5}, {"step": "2 CH* → C2H2*", "times": "1/2", "rev-vdW-DF2": [0.63, 1.26, -0.6, 1.8, 3.5], "r²SCAN+rVV10": [0.71, 1.31, -1.2, 1.3, 3.0], "optB88-vdW": [0.56, 1.23, -0.3, 2.0, 3.6], "RPBE": [0.58, 1.23, -0.3, 2.0, 3.6], "bonds_at_the_saddle": "C–C 2.33 Å", "log10_prefactor": 12.9}, {"step": "C2H2* → C2H2(g)", "times": "1/2", "rev-vdW-DF2": [3.06, 3.06, -14.7, -9.2, -5.3], "r²SCAN+rVV10": [3.38, 3.38, -18.1, -12.0, -7.7], "optB88-vdW": [2.89, 2.89, -13.0, -7.7, -4.0], "RPBE": [2.31, 2.31, -6.8, -2.6, 0.3], "log10_prefactor": 17.7}, {"step": "2 H* → H2*", "times": "3/2", "rev-vdW-DF2": [0.96, 1.01, 4.0, 6.0, 7.3], "r²SCAN+rVV10": [1.18, 1.19, 2.2, 4.4, 6.0], "optB88-vdW": [0.88, 0.95, 4.7, 6.5, 7.8], "RPBE": [0.77, 0.93, 4.9, 6.7, 7.9], "bonds_at_the_saddle": "H–H 0.76 Å", "log10_prefactor": 14.9}, {"step": "H2* → H2(g)", "times": "3/2", "rev-vdW-DF2": [0.05, 0.05, 11.1, 11.0, 11.0], "r²SCAN+rVV10": [0.06, 0.06, 11.0, 10.9, 10.9], "optB88-vdW": [0.06, 0.06, 11.0, 10.9, 10.9], "RPBE": [-0.02, 0.0, 11.8, 11.6, 11.5], "log10_prefactor": 11.4}, {"step": "Ir* → Ir(s)", "reaction_energy_eV": {"rev-vdW-DF2": -1.83, "r²SCAN+rVV10": -1.93, "optB88-vdW": -1.73, "RPBE": -1.72}}]}, {"dose": "SiH(CH3)3", "sum": "CH3C(C)O* → C2H2(g) + CO(g) + 1/2 H2(g)", "steps": [{"step": "CH3C(C)O* → CH3CO* + C*", "rev-vdW-DF2": [-0.16, 0.63, 5.1, 6.3, 7.0], "r²SCAN+rVV10": [-0.36, 0.52, 6.3, 7.2, 7.8], "optB88-vdW": [-0.11, 0.71, 4.3, 5.6, 6.5], "RPBE": [0.12, 0.95, 1.7, 3.4, 4.6], "bonds_at_the_saddle": "C–C 1.96 Å", "log10_prefactor": 11.8}, {"step": "CH3CO* → CH2CO* + H*", "values": "as above"}, {"step": "CH2CO* → CHCO* + H*", "values": "as above"}, {"step": "CHCO* → CO* + CH*", "values": "as above"}, {"step": "CO* → CO(g)", "values": "as above"}, {"step": "C* + H* → CH*", "rev-vdW-DF2": [-0.47, 0.63, 6.5, 7.6, 8.4], "r²SCAN+rVV10": [-0.37, 0.68, 6.0, 7.2, 8.1], "optB88-vdW": [-0.5, 0.66, 6.2, 7.3, 8.2], "RPBE": [-0.54, 0.62, 6.6, 7.7, 8.5], "bonds_at_the_saddle": "C–H 1.53 Å", "log10_prefactor": 13.2}, {"step": "2 CH* → C2H2*", "values": "as above"}, {"step": "C2H2* → C2H2(g)", "values": "as above"}, {"step": "2 H* → H2*", "times": "1/2", "values": "as above"}, {"step": "H2* → H2(g)", "times": "1/2", "values": "as above"}]}]}, "competing_reactions": {"fastest_steps_of_each_reactant_and_ligand": {"Ir(acac)(CO)2*": [{"step": "Ir(acac)(CO)2* → Ir(acac)(CO)* + CO*", "values": "as above"}, {"step": "Ir(acac)(CO)2* → Ir(CH3C(O)CC(CH3)O)(CO)2* + H*", "rev-vdW-DF2": [-0.22, 1.02, 3.0, 4.6, 5.7], "r²SCAN+rVV10": [-0.32, 0.99, 3.4, 4.9, 6.0], "optB88-vdW": [-0.03, 1.22, 0.9, 2.8, 4.2], "RPBE": [0.31, 1.53, -2.5, 0.1, 1.9], "bonds_at_the_saddle": "C–H 1.48 Å", "log10_prefactor": 13.6}, {"step": "Ir(acac)(CO)2* → Ir(CO)2* + acac*", "note": "Its top is the highest of several saddles.", "rev-vdW-DF2": [0.35, 1.16, 0.5, 2.6, 4.1], "r²SCAN+rVV10": [0.35, 1.17, 0.5, 2.6, 4.0], "optB88-vdW": [0.43, 1.21, 0.0, 2.2, 3.7], "RPBE": [0.48, 1.47, -2.7, -0.1, 1.8], "bonds_at_the_saddle": "Ir–O 2.51 Å", "log10_prefactor": 12.8}, {"step": "Ir(acac)(CO)2* → Ir(acac)(CO)2(g)", "rev-vdW-DF2": [2.99, 2.99, -12.9, -7.4, -3.6], "r²SCAN+rVV10": [3.57, 3.57, -19.0, -12.5, -7.9], "optB88-vdW": [3.0, 3.0, -13.0, -7.5, -3.7], "RPBE": [0.96, 0.96, 8.7, 10.4, 11.5], "log10_prefactor": 18.9}], "SiH(CH3)3*": [{"step": "SiH(CH3)3* → Si(CH3)3* + H*, with no saddle by assumption", "note": "Many starts of SiH(CH3)3* fell apart as they relaxed on the learned potential PET-MAD, so the simulation lets it split and rejoin with no saddle, beside any path that has one. DFT didn't test that.", "reaction_energy_eV": {"rev-vdW-DF2": -1.47, "r²SCAN+rVV10": -1.7, "optB88-vdW": -1.39, "RPBE": -1.08}}, {"step": "SiH(CH3)3* → SiH(CH3)3(g)", "rev-vdW-DF2": [0.43, 0.43, 10.6, 11.3, 11.8], "r²SCAN+rVV10": [0.56, 0.56, 9.2, 10.2, 10.8], "optB88-vdW": [0.55, 0.55, 9.4, 10.3, 10.9], "RPBE": [-0.34, 0.0, 13.0, 13.1, 13.1], "log10_prefactor": 15.1}, {"step": "SiH(CH3)3* → Si(CH3)3* + H*", "note": "Its top isn't a converged saddle, but is held where a learned potential's was.", "rev-vdW-DF2": [-1.47, 0.16, 10.6, 10.9, 11.1], "r²SCAN+rVV10": [-1.7, 0.15, 10.6, 10.9, 11.1], "optB88-vdW": [-1.39, 0.17, 10.4, 10.7, 11.0], "RPBE": [-1.08, 0.1, 11.1, 11.3, 11.5], "log10_prefactor": 12.2}], "acac*": [{"step": "acac* → CH3C(O)CC(CH3)O* + H*", "rev-vdW-DF2": [-0.39, 0.5, 9.4, 10.2, 10.7], "r²SCAN+rVV10": [-0.48, 0.52, 9.2, 10.0, 10.5], "optB88-vdW": [-0.36, 0.51, 9.2, 10.0, 10.6], "RPBE": [-0.46, 0.32, 11.2, 11.7, 12.0], "bonds_at_the_saddle": "C–H 1.48 Å", "log10_prefactor": 14.5}, {"step": "acac* → CH3C(CH)O* + CH3CO*", "rev-vdW-DF2": [-0.71, 0.39, 9.1, 9.8, 10.3], "r²SCAN+rVV10": [-0.8, 0.41, 9.0, 9.7, 10.2], "optB88-vdW": [-0.7, 0.37, 9.3, 10.0, 10.4], "RPBE": [-0.94, 0.36, 9.5, 10.1, 10.6], "bonds_at_the_saddle": "C–C 2.10 Å", "log10_prefactor": 13.2}], "CO*": [{"step": "CO* → CO(g)", "values": "as above"}, {"step": "CO* → C* + O*", "rev-vdW-DF2": [1.25, 3.12, -20.5, -14.8, -10.8], "r²SCAN+rVV10": [1.18, 3.24, -21.8, -15.9, -11.8], "optB88-vdW": [1.36, 3.23, -21.7, -15.8, -11.7], "RPBE": [1.66, 3.49, -24.5, -18.1, -13.6], "bonds_at_the_saddle": "C–O 1.82 Å", "log10_prefactor": 12.6}]}, "the_precursor_alone": {"about": "One dose and purge of the precursor on the clean face at 400 °C, in rev-vdW-DF2's simulation.", "gases_given_off_less_taken_up_per_nm2": {"CO(g)": 46, "H2(g)": 26, "C2H2(g)": 14, "Ir(acac)(CO)2(g)": -12, "CH2CO(g)": 0.66}, "left_on_each_nm2": {"C*": 3.1, "CH*": 1.4, "C2*": 0.85, "CHC*": 0.3}, "one_of_its_routes": "Ir(acac)(CO)2(g) → Ir(s) + 3/2 C2H2(g) + 4 CO(g) + 2 H2(g)", "steps": [{"step": "Ir(acac)(CO)2(g) → Ir(acac)(CO)2*", "values": "as above"}, {"step": "Ir(acac)(CO)2* → Ir(acac)(CO)* + CO*", "values": "as above"}, {"step": "Ir(acac)(CO)* → Ir(acac)* + CO*", "values": "as above"}, {"step": "Ir(acac)* → Ir(CH3C(O)CC(CH3)O)* + H*", "values": "as above"}, {"step": "Ir(CH3C(O)CC(CH3)O)* → Ir* + CH3C(O)CC(CH3)O*", "values": "as above"}, {"step": "CH3C(O)CC(CH3)O* → CH3C(C)O* + CH3CO*", "values": "as above"}, {"step": "CH3C(C)O* → CH3CO* + C*", "values": "as above"}, {"step": "CH3CO* → CH2CO* + H*", "times": "2", "values": "as above"}, {"step": "CH2CO* → CHCO* + H*", "times": "2", "values": "as above"}, {"step": "CHCO* → CO* + CH*", "times": "2", "values": "as above"}, {"step": "CO* → CO(g)", "times": "4", "values": "as above"}, {"step": "C* + H* → CH*", "values": "as above"}, {"step": "2 CH* → C2H2*", "times": "3/2", "values": "as above"}, {"step": "C2H2* → C2H2(g)", "times": "3/2", "values": "as above"}, {"step": "2 H* → H2*", "times": "2", "values": "as above"}, {"step": "H2* → H2(g)", "times": "2", "values": "as above"}, {"step": "Ir* → Ir(s)", "values": "as above"}]}, "by_thermodynamics": {"about": "Each reactant's most favourable overall reaction by itself or with the film, whatever its rate, among the calculated solids and this network's gases, by rev-vdW-DF2's free energy at 300 °C.", "Ir(acac)(CO)2": {"reaction": "Ir(acac)(CO)2(g) → Ir(s) + 13/4 C(s) + 2 CO2(g) + 7/4 CH4(g)", "electronic energy, and free energy at 200, 300 and 400 °C with each gas at 1 bar, in eV": {"rev-vdW-DF2": [-2.57, -4.21, -4.52, -4.82], "r²SCAN+rVV10": [-2.59, -4.23, -4.54, -4.84], "optB88-vdW": [-2.44, -4.08, -4.39, -4.69], "RPBE": [-2.17, -3.81, -4.12, -4.43]}, "agreement": "The functionals agree on the sign at 300 °C, where they differ by up to 0.42 eV, or 10% of its mean size."}, "SiH(CH3)3": {"reaction": "3 Ir(s) + SiH(CH3)3(g) → Ir3Si(s) + 1/2 C(s) + 5/2 CH4(g)", "electronic energy, and free energy at 200, 300 and 400 °C with each gas at 1 bar, in eV": {"rev-vdW-DF2": [-1.83, -2.56, -2.71, -2.85], "r²SCAN+rVV10": [-1.91, -2.64, -2.79, -2.94], "optB88-vdW": [-1.65, -2.38, -2.53, -2.67], "RPBE": [-1.81, -2.54, -2.69, -2.83]}, "agreement": "The functionals agree on the sign at 300 °C, where they differ by up to 0.26 eV, or 10% of its mean size."}}, "decomposition_in_the_gas": {"method": "Single points in Gaussian bases in our DFT code, on PBE0-D3(BJ) structures, for the single steps that a search with the learned potential OrbMol-v2 found likeliest. Saddles have transition-state theory's rates, and bonds that break without one a ceiling, from rejoining at every collision. The rates are for 10 Pa of the vapour in 100 Pa of N2, and are forward ones alone, so less is lost where the products rejoin. Surfaces, chains and routes of several steps aren't counted, and can be far faster. Against 5 measured rates of silanes' and aluminium alkyls' eliminations at high pressure, the rates were off by a mean factor of 18.1 in ωB97M-V, 19.8 in PBE0-D3(BJ) and 86.0 in r²SCAN-D4. As free-energy barriers, in ωB97M-V, 8 differences between them of over 0.2 eV (0.68 on average) were 29% off, and 100% had the right sign. So ωB97M-V missed our pass mark (tenfold, with differences under 50% off and 85% right in sign). No transition metal's rate was checked, nor the slowing at low pressure. These rates aren't in the simulation.", "Ir(acac)(CO)2": {"fastest_at_400_°C": "Ir(acac)(CO)2 → Ir(acac)(CO) + CO", "log10 of a ceiling on the calculated channels' forward rate per second at 200, 300 and 400 °C": {"ωB97M-V": [-11.7, -6.4, -2.7], "PBE0-D3(BJ)": [-14.8, -9.0, -5.0], "r²SCAN-D4": [-15.8, -9.8, -5.7], "ωB97M(2)": [-13.8, -8.1, -4.2], "CCSD(T)": [-12.9, -7.4, -3.6]}}, "SiH(CH3)3": {"fastest_at_400_°C": "SiH(CH3)3 → Si(CH3)2 + CH4", "log10 of the calculated channels' forward rate per second at 200, 300 and 400 °C": {"ωB97M-V": [-21.5, -15.3, -10.8], "PBE0-D3(BJ)": [-20.0, -14.0, -9.5], "r²SCAN-D4": [-19.3, -13.0, -8.4], "ωB97M(2)": [-22.0, -15.7, -11.0], "CCSD(T)": [-21.1, -14.9, -10.3]}}}}, "simulated_growth": {"about": "Simulated every 25 °C. Growth is the metal's atoms a nm² in the last cycle, and counts from 0.15. It's unlimited, as in chemical vapour deposition, if it's over 30 or if a dose of the precursor by itself still deposits over a quarter as much after 200 to 1,900 s of it, on the shared steps, which lack any traps or routes that this cycle's add. That deposit may then still be changing, by tenfold or more. What one reactant deposits otherwise is named at about that share, and etching is a net loss of the metal. Such rates assume an endless supply of gas. Self-limited growth needn't be saturated, since the cycle may clear the residues that stop a reactant by itself. A window is where growth is self-limited, the metal's share of the deposit is within 9 at.% of the film's, the precursor doesn't go on depositing with its residues, and no foreign solid is named. One is named only if it's favoured at the end of every dose (in unlimited growth, of the precursor's), among the elements and the incomplete set of compounds, nearly all binary, that were calculated. The face also has to hold over one atom a nm² of each of its foreign elements, even if only in whole ligands, so a solid may be favoured within a window too. Of several, the one that gains most for each of its atoms is named, though another may be more stable. All four functionals put every checked deposition from a halide, a carbonyl or RuO4 too far uphill, by about half of its enthalpy's mean size, so a lack of growth, or etching, may be false even where they agree.", "doubt": "The precursor's carbon has no sink in the model's main runs, so any that stays shuts the face, and limits the growth by assumption. A lack of deposition by the precursor alone, or a window's upper end, is therefore no sign that it's stable. In the other limit, if its carbon can also become graphite with no barrier, which may be too easy, the precursor alone first goes on depositing at 175 °C in rev-vdW-DF2. Only bare C atoms and chains become graphite, so any other fragments can jam the face, and delay that by over 100 K.", "rev-vdW-DF2": {"outcomes": {"50 to 250 °C": "no growth of Ir, with solid C favoured", "275 to 650 °C": "unlimited growth, with solid C favoured"}, "°C": [100, 150, 200, 250, 300, 350, 400], "Ir in a cycle": [0, 0, 0, 0.05, 0.62, 2.4, 8.7], "Ir from the precursor alone, with no sink for its carbon": [0, 0.015, 0, 0.018, 0.36, 2.4, 8.9], "Ir from the precursor alone, if its residues can form solids, and its carbon graphite, with no barrier": [0, 0.11, 1.5, 22, 220, 1600, 8200], "C left in broken ligands by its first dose": [6.7, 5.9, 7.4, 13, 13, 8.8, 6.8], "at_250_°C_where_the_cycles_give_no_growth": {"left_on_each_nm2": {"SiCH3*": 6.0, "CH*": 4.9, "CH3C(C)O*": 2.2, "Si*": 1.0}, "most_limiting_step": "C2H2* → C2H2(g), in the dose and purge of SiH(CH3)3. Its barrier on the bare face is 3.06 eV. Made ten times faster both ways, it raises the growth a few cycles later from 0.05 to 0.13, the most of 16 tried that pile up no residue. Over the last 20 of 200 more cycles the mean growth is 0.13 with that haste, and 0.05 without."}}, "r²SCAN+rVV10": {"outcomes": {"50 to 300 °C": "no growth of Ir, with solid C favoured", "325 to 650 °C": "unlimited growth, with solid C favoured"}, "°C": [100, 150, 200, 250, 300, 350, 400], "Ir in a cycle": [0, 0, 0, 0.0095, 0.15, 0.99, 7.4], "Ir from the precursor alone, with no sink for its carbon": [0, 0.0058, 0, 0, 0.11, 0.95, 7.5], "Ir from the precursor alone, if its residues can form solids, and its carbon graphite, with no barrier": [0, 0.021, 0.37, 4.4, 47, 370, 2200], "C left in broken ligands by its first dose": [7.5, 6.3, 5.0, 8.2, 10, 9.7, 8.7], "at_300_°C_where_the_cycles_give_no_growth": {"left_on_each_nm2": {"CH*": 8.3, "SiCH3*": 5.6, "Si*": 1.5, "CHC*": 0.4}, "most_limiting_step": "C2H2* → C2H2(g), in the dose and purge of Ir(acac)(CO)2. Its barrier on the bare face is 3.38 eV. Made ten times faster both ways, it raises the growth a few cycles later from 0.15 to 0.33, the most of 16 tried that pile up no residue. Over the last 20 of 200 more cycles the mean growth is 0.33 with that haste, and 0.15 without."}}, "optB88-vdW": {"outcomes": {"50 to 275 °C": "no growth of Ir, with solid C favoured", "300 to 650 °C": "unlimited growth, with solid C favoured"}, "°C": [100, 150, 200, 250, 300, 350, 400], "Ir in a cycle": [0, 0, 0, 0.027, 0.55, 3.0, 8.2], "Ir from the precursor alone, with no sink for its carbon": [0, 0.008, 0, 0.0073, 0.21, 1.9, 8.3], "Ir from the precursor alone, if its residues can form solids, and its carbon graphite, with no barrier": [0, 0.12, 2.1, 33, 340, 2400, 12000], "C left in broken ligands by its first dose": [7.3, 6.3, 11, 16, 16, 12, 5.7], "at_275_°C_where_the_cycles_give_no_growth": {"left_on_each_nm2": {"CH3C(C)O*": 4.9, "SiCH3*": 4.1, "Si*": 3.7, "CH*": 0.73}, "most_limiting_step": "CH3CO* → CH2CO* + H*, in the dose and purge of SiH(CH3)3. Its barrier on the bare face is 1.08 eV. Made ten times faster both ways, it raises the growth a few cycles later from 0.14 to 0.63, the most of 21 tried that pile up no residue. Over the last 20 of 200 more cycles the mean growth is 0.63 with that haste, and 0.14 without."}}, "RPBE": {"outcomes": {"50 to 650 °C": "no growth of Ir, with solid C favoured"}, "°C": [100, 150, 200, 250, 300, 350, 400], "Ir in a cycle": [0, 0, 0, 0, 0, 0, 0], "Ir from the precursor alone, with no sink for its carbon": [0, 0, 0, 0, 0, 0, 0], "Ir from the precursor alone, if its residues can form solids, and its carbon graphite, with no barrier": [0, 0.0072, 0.036, 0.32, 0.53, 0.47, 0.38], "C left in broken ligands by its first dose": [0, 0.23, 0.91, 0.76, 0.98, 0.93, 0.73], "at_400_°C_where_the_cycles_give_no_growth": {"left_on_each_nm2": {"Si*": 8.8, "C*": 3.9}, "most_limiting_step": "Ir(acac)(CO)2* → Ir(acac)(CO)* + CO*, in the dose and purge of Ir(acac)(CO)2. Its barrier on the bare face is 0.79 eV. Made ten times faster both ways, it raises the growth a few cycles later from 3.8e-07 to 3.8e-06, the most of 20 tried that pile up no residue. Over the last 20 of 200 more cycles the mean growth is 3.7e-06 with that haste, and 3.8e-07 without."}}, "rev-vdW-DF2, if every adsorbate crowds every other": {"50 to 350 °C": "no growth of Ir, with solid C favoured", "375 to 650 °C": "no growth of Ir, with solid IrSi favoured"}}, "one_simulated_cycle": {"about": "Cycle 100 of rev-vdW-DF2's simulation at 275 °C, on each nm². Only the largest amounts are given.", "doses": [{"dose": "Ir(acac)(CO)2", "gases_given_off_less_taken_up": {"CO(g)": 0.52, "H2(g)": 0.23, "Ir(acac)(CO)2(g)": -0.2, "C2H2(g)": 0.2}, "left_after_its_purge": {"Si*": 5.5, "CH*": 5.0, "SiCH3*": 3.0, "CH3C(C)O*": 2.0, "CH2C*": 0.28, "CHC*": 0.18}}, {"dose": "SiH(CH3)3", "gases_given_off_less_taken_up": {"CO(g)": 0.27, "H2(g)": 0.23, "C2H2(g)": 0.13, "SiH(CH3)3(g)": -0.013}, "left_after_its_purge": {"Si*": 5.5, "CH*": 5.3, "SiCH3*": 3.0, "CH3C(C)O*": 1.7, "CH2C*": 0.27, "CHC*": 0.21}}], "atoms_still_piling_up_in_each_cycle": {"Si": 0.013}}, "simulated_window_up_to_400_°C": {"rev-vdW-DF2": "none", "r²SCAN+rVV10": "none", "optB88-vdW": "none", "RPBE": "none", "agreement": "No functional has one.", "rev-vdW-DF2, if every adsorbate crowds every other": "none"}}